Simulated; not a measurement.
{"formula": "Sr2CuTeO6", "space_group": "I4/m", "property": "effective masses", "method": {"name": "r²SCAN without spin–orbit coupling or phonons, as the bare bands' conductivity masses, averaged over each edge's carriers at 300 K", "program": "The DFT code and BoltzTraP2 26.3.1", "known_error": "We have no test on magnets or on bands as narrow as its electrons', whose masses depend strongly on the functional, and whose real carriers often hop as small polarons."}, "notes": ["A carrier's mass is the harmonic mean over directions.", "The distance to the next band is the least at one k-point, among the states within 0.1 eV of the edge.", "The masses are averaged over magnetic domains.", "The moments are held in their order, which a real crystal may have lost at 300 K. Another order, even of nearly the same energy, can halve or double a heavy mass.", "The remaining notes are on the crystal's structure and ground state.", "r²SCAN can choose the wrong magnetic order, or give one to a crystal that really has none."], "caution": "Some of these results are doubtful; see the notes after them.", "structure": {"cell": {"a": 5.418, "c": 8.555}, "sites": [["Sr", "4d", 0, 0.5, 0.25], ["Cu", "2a", 0, 0, 0], ["Te", "2b", 0, 0, 0.5], ["O", "4e", 0, 0, 0.2759], ["O", "8h", 0.2013, 0.3035, 0]], "relaxed_in": "r²SCAN", "starting_structure": "a measured one from the Crystallography Open Database"}, "values": {"electron_mass_mₑ": 7.6, "electron_masses_by_direction_mₑ": {"in the ab plane": 5.5, "along c": 34}, "electron_density_of_states_mass_mₑ": 18, "effective_density_of_conduction_states_at_300_K_per_cm3": 1.8e+21, "distance_to_the_next_conduction_band_of_its_spin_eV": 1.6, "hole_mass_mₑ": 1.6, "hole_masses_by_direction_mₑ": {"in the ab plane": 2.2, "along c": 1.0}, "hole_density_of_states_mass_mₑ": 1.7, "effective_density_of_valence_states_at_300_K_per_cm3": 5.5e+19, "distance_to_the_next_valence_band_of_its_spin_eV": 0.26}, "ground_state": {"method": "r²SCAN", "program": "dft", "energy_above_hull_meV_per_atom": 0, "magnetic_order": "antiferromagnetic"}, "notes_on_the_results": {"notes": ["The gap of these bands, 1.14 eV, is well under HSE06's, 3.53, but HSE06 can overstate the gaps of such compounds, so either may be the nearer.", "The magnetic cell is twice as large as the crystal's primitive cell. That folds the bands, so the next band can be the same one, brought from another wavevector.", "The remaining notes are on the crystal's structure and ground state.", "Without a U, the gap in r²SCAN of a compound with moments on an open d shell can be several times too narrow."]}, "run_times": {"this_property": ["r²SCAN single point with band energies, 6 runs (20 atoms, 216 k-points, spin-polarised): from 49 s (bands at 1 k-point) to 1.9 min (bands at 304 k-points) on 16 vCPUs, summing to 9.0 min.", "BoltzTraP2, band interpolation and Boltzmann transport (20 atoms, 6 bands, 587 irreducible k-points): 6 s on 4 vCPUs (Intel Xeon).", "Together these used 2.4 vCPU-hours."]}}